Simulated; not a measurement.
{"formula": "In3GaBi2", "space_group": "Pmc2_1", "property": "orbital make-up of the electronic states", "method": {"name": "r²SCAN+rVV10, with Löwdin's projections of the states", "program": "our DFT code", "known_error": "In our tests on 61 crystals, our DFT code and VASP agreed within 0.05 eV on a centre and 1 point on a share nine times in ten, but another choice of orbitals often changes a share by 10 to 60% of itself, and typically moves a centre by 0.1 eV, or by 0.3 for an early metal's d and 0.7 for a metal's p."}, "notes": ["Our DFT code projects the states on free atoms' orbitals, made orthogonal by Löwdin's method, and our own script averages over energy, so counts and shares are approximate.", "A shell's centre is the mean energy of the middle 80% of its filled states, over all its element's atoms, and its marks are the means around their 10% and 90% points. Its count includes its share of the bonds, so a formally empty shell has one too.", "Energies are from the Fermi level, and states are counted down to −17 eV. A shell may have gaps between its marks, so its centre is a mean and needn't be a level. Weight in a distant band can pull a mark far out, and the centre too.", "Densities of states are of both spins, and are converged to about 5%, except beside narrow peaks and in dips. Those at the Fermi level are averaged over about 0.1 eV, so beside a steep edge they take in its tail.", "The rest of the states lies in shells that aren't named, such as most elements' outer s, or in no orbital, as between the atoms.", "These states are calculated without spin–orbit coupling, which would split Bi 6p and In 5p."], "caution": "The crystal's structure or ground state is in some doubt; see the notes after the results.", "structure": {"cell": {"a": 5.036, "b": 9.989, "c": 6.575}, "sites": [["In", "2a", 0, 0.0024, 0], ["In", "2a", 0, 0.3473, 0.4676], ["In", "2b", 0.5, 0.1603, 0.8054], ["Ga", "2b", 0.5, 0.4998, 0.2635], ["Bi", "2a", 0, 0.3437, 0.9323], ["Bi", "2b", 0.5, 0.1853, 0.3317]], "relaxed_in": "r²SCAN+rVV10", "starting_structure": "a calculated one from the Alexandria database"}, "values": {"filled_shells": {"In 5s": {"electrons_per_atom": 1.4, "centre_eV": -4.62, "lower_mark_eV": -7.8, "upper_mark_eV": -1.1}, "In 5p": {"electrons_per_atom": 1.6, "centre_eV": null, "lower_mark_eV": null, "upper_mark_eV": -0.7}, "Ga 4s": {"electrons_per_atom": 1.6, "centre_eV": -4.93, "lower_mark_eV": -7.6, "upper_mark_eV": -1.2}, "Ga 4p": {"electrons_per_atom": 1.6, "centre_eV": null, "lower_mark_eV": null, "upper_mark_eV": -0.6}, "Bi 6s": {"electrons_per_atom": 1.8, "centre_eV": -10.63, "lower_mark_eV": -12.0, "upper_mark_eV": -4.4}, "Bi 6p": {"electrons_per_atom": 3.1, "centre_eV": -2.85, "lower_mark_eV": -6.6, "upper_mark_eV": -0.6}}, "states_at_the_fermi_level_per_eV_per_atom": 0.35, "mean_states_per_eV_per_atom_in_ranges_from_the_fermi_level": {"−1.5 to 0 eV": 0.48, "−0.3 to 0 eV": 0.35, "0 to 0.3 eV": 0.37, "0 to 1.5 eV": 0.44}, "shares_at_the_fermi_level_percent": {"In 5p": 31, "Bi 6p": 31, "In 5s": 16, "Ga 4p": 12, "Ga 4s": 4, "Bi 6s": 4, "the rest": 3}, "states_at_the_fermi_level_per_eV_per_atom_of_its_element": {"In 5s": 0.11, "In 5p": 0.22, "Ga 4s": 0.087, "Ga 4p": 0.25, "Bi 6s": 0.037, "Bi 6p": 0.32}}, "ground_state": {"method": "r²SCAN+rVV10", "program": "our DFT code", "energy_above_hull_meV_per_atom": 97, "magnetic_order": "none"}, "notes_on_the_results": {"notes": ["Part of In 5p lies far down, among the s bands, which pull its lower mark down to −10.8 eV, and can pull its centre too, which comes out at −3.92 eV, so neither is given as a value.", "Part of Ga 4p lies far down, among the s bands, which pull its lower mark down to −10.0 eV, and can pull its centre too, which comes out at −3.45 eV, so neither is given as a value.", "Within 1.5 eV of the Fermi level the density of states, per eV and atom and averaged over about 0.1 eV, is highest (0.59) at −1.15 eV. Within 1.5 eV of the Fermi level it is lowest (0.34) at −0.20 eV.", "The remaining notes are on the crystal's structure and ground state.", "The crystal's relaxation moved far from the starting structure."]}, "run_times": {"this_property": ["Our DFT code, r²SCAN+rVV10 single point with density of states (12 atoms, 168 k-points, 910-point k-mesh for the density of states): 45 s on 16 vCPUs (AMD EPYC)."]}}